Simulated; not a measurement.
{"formula": "SrZr4N6", "space_group": "Cmcm", "property": "phonon spectrum", "method": {"name": "harmonic phonons by finite displacements in r²SCAN", "program": "The DFT code for the forces and phonopy 4.13 for the interpolation, with our own scripts for the force constants and sums", "known_error": "In our tests of r²SCAN on insulators without moments, the highest optical frequency at Γ, without any longitudinal shift, was typically 1.3% from the measured one (91 crystals) and the entropy at 298 K 1.2% (62), with nine in ten within about 6 and 4%, but one soft polar mode was 30% too low."}, "notes": ["The force constants are from frozen waves at 12 distinct wavevectors, on a superlattice that is at least 14 Å across.", "The LO–TO splitting is from Born charges and ε∞ found by perturbation theory with r²SCAN.", "The sums over the modes are given whether or not the crystal survives to each temperature, and leave out anharmonicity and thermal expansion.", "An instability between the calculated wavevectors could be missed, as could a weak one to a uniform strain.", "The Debye temperature is that of a Debye spectrum with the same mean frequency, and can lie far from the usual one, which rests on the sound waves.", "The dispersion's lines are in the reciprocal axes of the conventional cell, and run from Γ up to the wave that doubles the primitive cell. A point with * is interpolated, which is least sure for the lowest branches, and can make a real mode imaginary. At ζ = 0 the longitudinal modes have their shift for that direction.", "Wavevectors q are in the reciprocal axes of the conventional cell. After ≡ comes the shortest equivalent one."], "values": {"has_imaginary_modes": false, "highest_frequency_cm-1": 834, "optical_frequencies_at_gamma_cm-1": [55, 77, 80, 90, 102, 106, 116, 119, 119, 122, 126, 127, 127, 137, 152, 155, 174, 180, 180, 215, 220, 232, 240, 241, 246, 246, 261, 269, 284, 320, 323, 330, 334, 386, 389, 391, 393, 404, 408, 410, 432, 449, 450, 454, 456, 462, 466, 467, 470, 499, 512, 512, 517, 518, 571, 571, 598, 658, 673, 676, 695, 774, 834], "frequencies_at_zone_boundary_cm-1": {"q = (0, 0, 1/2)": [35, 35, 43, 43, 65, 65, 92, 92, 112, 112, 119, 119, 121, 121, 127, 127, 153, 153, 166, 166, 188, 188, 216, 216, 232, 232, 246, 246, 256, 256, 281, 281, 321, 321, 332, 332, 390, 390, 392, 392, 410, 410, 441, 441, 449, 449, 463, 463, 466, 466, 469, 469, 512, 512, 517, 517, 571, 571, 597, 597, 675, 675, 694, 694, 834, 834], "q = (1, 0, 0) ≡ (0, 1, 0)": [75, 76, 81, 86, 99, 106, 107, 109, 112, 116, 119, 122, 124, 125, 133, 134, 136, 138, 142, 144, 202, 212, 223, 229, 240, 242, 245, 268, 279, 296, 317, 318, 318, 333, 335, 348, 352, 352, 352, 355, 381, 383, 398, 400, 432, 457, 459, 463, 469, 482, 484, 487, 494, 497, 518, 529, 598, 598, 624, 630, 636, 667, 669, 710, 778, 779], "q = (1, 0, 1/2) ≡ (0, 1, 1/2)": [75, 75, 83, 83, 104, 104, 105, 105, 118, 118, 121, 121, 123, 123, 134, 134, 139, 139, 140, 140, 206, 206, 228, 228, 241, 241, 252, 252, 291, 291, 318, 318, 324, 324, 345, 345, 349, 349, 354, 354, 382, 382, 399, 399, 441, 441, 461, 461, 481, 481, 483, 483, 496, 496, 524, 524, 598, 598, 626, 626, 647, 647, 696, 696, 778, 778], "q = (1/2, 1/2, 0)": [111, 117, 119, 129, 130, 136, 141, 148, 157, 161, 162, 168, 169, 170, 177, 178, 205, 209, 218, 221, 230, 237, 240, 248, 267, 269, 274, 276, 328, 331, 347, 361, 362, 365, 367, 371, 398, 400, 423, 425, 444, 446, 449, 456, 462, 466, 468, 478, 481, 488, 494, 503, 510, 510, 515, 521, 522, 534, 592, 596, 618, 636, 642, 661, 729, 730], "q = (1/2, 1/2, 1/2)": [113, 113, 124, 124, 136, 136, 143, 143, 158, 158, 166, 166, 170, 170, 178, 178, 207, 207, 220, 220, 232, 232, 245, 245, 268, 268, 275, 275, 330, 330, 353, 353, 364, 364, 370, 370, 400, 400, 423, 423, 444, 444, 454, 454, 466, 466, 468, 468, 484, 484, 501, 501, 509, 509, 518, 518, 529, 529, 594, 594, 624, 624, 655, 655, 730, 730]}, "dispersion_cm-1": {"(ζ, 0, 0)": {"ζ = 0": [0, 0, 0, 55, 77, 80, 90, 106, 107, 116, 119, 119, 122, 126, 127, 127, 137, 152, 155, 174, 180, 180, 215, 220, 232, 240, 241, 246, 261, 269, 284, 320, 323, 330, 334, 386, 389, 391, 393, 404, 408, 410, 432, 439, 449, 450, 454, 456, 462, 467, 470, 499, 512, 512, 517, 518, 571, 571, 598, 640, 658, 673, 676, 695, 774, 834], "ζ = 1/2*": [112, 117, 117, 130, 133, 138, 140, 147, 156, 161, 166, 166, 169, 177, 180, 188, 200, 211, 211, 220, 229, 232, 235, 238, 254, 260, 297, 298, 323, 324, 347, 358, 362, 366, 368, 370, 415, 416, 417, 420, 421, 436, 454, 461, 462, 463, 471, 475, 482, 490, 499, 502, 503, 510, 515, 520, 522, 535, 594, 597, 611, 641, 641, 662, 728, 731], "ζ = 1": [75, 76, 81, 86, 99, 106, 107, 109, 112, 116, 119, 122, 124, 125, 133, 134, 136, 138, 142, 144, 202, 212, 223, 229, 240, 242, 245, 268, 279, 296, 317, 318, 318, 333, 335, 348, 352, 352, 352, 355, 381, 383, 398, 400, 432, 457, 459, 463, 469, 482, 484, 487, 494, 497, 518, 529, 598, 598, 624, 630, 636, 667, 669, 710, 778, 779]}, "(0, ζ, 0)": {"ζ = 0": [0, 0, 0, 55, 77, 80, 90, 102, 106, 116, 119, 119, 122, 126, 127, 127, 137, 152, 156, 174, 180, 180, 215, 220, 240, 241, 246, 246, 247, 263, 269, 320, 323, 330, 334, 378, 389, 391, 393, 404, 408, 410, 418, 432, 449, 450, 454, 462, 466, 467, 470, 499, 512, 512, 517, 518, 568, 571, 598, 623, 658, 673, 676, 715, 774, 834], "ζ = 1/2*": [49, 63, 67, 77, 82, 96, 96, 99, 107, 111, 118, 123, 126, 130, 133, 139, 143, 156, 161, 164, 175, 180, 191, 201, 241, 259, 260, 276, 280, 286, 307, 310, 320, 324, 327, 342, 363, 372, 380, 382, 395, 404, 421, 423, 429, 450, 455, 461, 466, 480, 483, 484, 495, 500, 518, 526, 587, 588, 619, 628, 645, 669, 673, 714, 774, 800], "ζ = 1": [75, 76, 81, 86, 99, 106, 107, 109, 112, 116, 119, 122, 124, 125, 133, 134, 136, 138, 142, 144, 202, 212, 223, 229, 240, 242, 245, 268, 279, 296, 317, 318, 318, 333, 335, 348, 352, 352, 352, 355, 381, 383, 398, 400, 432, 457, 459, 463, 469, 482, 484, 487, 494, 497, 518, 529, 598, 598, 624, 630, 636, 667, 669, 710, 778, 779]}, "(0, 0, ζ)": {"ζ = 0": [0, 0, 0, 55, 78, 80, 90, 102, 106, 116, 119, 119, 122, 126, 127, 127, 137, 153, 155, 174, 180, 196, 215, 220, 232, 240, 241, 246, 246, 261, 279, 284, 320, 323, 330, 334, 386, 389, 391, 402, 408, 410, 432, 449, 450, 454, 456, 462, 466, 467, 470, 470, 512, 512, 517, 517, 571, 571, 596, 598, 673, 676, 692, 695, 834, 834], "ζ = 1/4*": [18, 22, 33, 49, 64, 85, 95, 98, 103, 109, 115, 120, 121, 127, 127, 131, 145, 153, 156, 176, 178, 194, 215, 218, 232, 234, 246, 246, 249, 260, 279, 283, 320, 323, 331, 333, 388, 389, 390, 398, 409, 411, 434, 448, 449, 450, 461, 463, 465, 468, 469, 470, 512, 512, 517, 517, 571, 571, 596, 598, 673, 676, 692, 695, 834, 834], "ζ = 1/2": [35, 35, 43, 43, 65, 65, 92, 92, 112, 112, 119, 119, 121, 121, 127, 127, 153, 153, 166, 166, 188, 188, 216, 216, 232, 232, 246, 246, 256, 256, 281, 281, 321, 321, 332, 332, 390, 390, 392, 392, 410, 410, 441, 441, 449, 449, 463, 463, 466, 466, 469, 469, 512, 512, 517, 517, 571, 571, 597, 597, 675, 675, 694, 694, 834, 834]}}, "density_of_states": {"bin_width_cm-1": 50, "percent_of_modes": [0, 3, 15, 11, 10, 6, 6, 8, 9, 11, 8, 2, 5, 3, 2, 1, 0]}, "mean_frequency_cm-1": 349, "mean_frequency_by_element_cm-1": {"Sr": 155, "Zr": 208, "N": 475}, "debye_temperature_of_the_mean_frequency_K": 669, "widest_gap_cm-1": 13, "branch_groups": [{"branches": 64, "range_cm-1": [0, 715], "kinetic_energy_percent": {"N": 53, "Zr": 37}}, {"branches": 2, "range_cm-1": [728, 834], "kinetic_energy_percent": {"N": 95}}], "zero_point_energy_meV_per_atom": 64.9, "vibrational_free_energy_meV_per_atom": {"50 K": 65, "100 K": 63, "200 K": 55, "298 K": 39, "600 K": -47, "1000 K": -216}, "vibrational_entropy_J_per_K_mol_atoms": {"50 K": 0.9, "100 K": 4.3, "200 K": 12.3, "298 K": 19.2, "600 K": 34.3, "1000 K": 46.5}, "isochoric_heat_capacity_J_per_K_mol_atoms": {"50 K": 2.6, "100 K": 7.7, "200 K": 15.3, "298 K": 19.3, "600 K": 23.2, "1000 K": 24.3}, "isochoric_specific_heat_at_298_K_J_per_g_K": 0.396, "mean_on_site_force_constant_N_per_m": {"Sr": 142, "Zr": 290, "N": 201}, "rms_displacement_along_one_axis_at_298_K_Å": {"Sr": 0.07, "Zr": 0.059, "N": 0.068}, "rms_displacement_along_one_axis_at_0_K_Å": {"Sr": 0.037, "Zr": 0.033, "N": 0.053}, "rms_displacement_by_axis_at_298_K_Å": {"Sr": {"a": 0.064, "b": 0.07, "c": 0.076}, "Zr": {"a": 0.06, "b": 0.058, "c": 0.06}, "N": {"a": 0.067, "b": 0.068, "c": 0.069}}}, "structure": {"cell": {"a": 3.245, "b": 10.804, "c": 16.854}, "sites": [["Sr", "4c", 0, 0.1529, 0.25], ["Zr", "8f", 0, 0.1016, 0.6388], ["Zr", "8f", 0, 0.3683, 0.5473], ["N", "4a", 0, 0, 0], ["N", "4c", 0, 0.8281, 0.25], ["N", "8f", 0, 0.2645, 0.0793], ["N", "8f", 0, 0.4739, 0.6499]], "relaxed_in": "r²SCAN", "starting_structure": "a calculated one from the Alexandria database"}, "ground_state": {"method": "r²SCAN", "program": "dft", "energy_above_hull_meV_per_atom": 0, "magnetic_order": "none"}, "notes_on_the_results": {"notes": ["The optical frequencies at Γ are without the shift of the longitudinal modes, which takes none above the highest.", "The zone's boundary is listed only where a wave doubles the cell. The softest mode there has 74% of its kinetic energy on Zr, 14% on N and 13% on Sr, and moves the atoms mostly along a. Zr moves furthest.", "The remaining notes are on the crystal's structure and ground state.", "At its size, the gap in r²SCAN is typically 20 to 40% too narrow, by our tests, and can be under half the real one."]}, "run_times": {"this_property": ["r²SCAN single point, 177 runs: from 15 s (22 atoms, 192 k-points) to 4.7 min (132 atoms, 32 k-points) on 16 vCPUs, summing to 5.5 h.", "r²SCAN DFPT permittivity and Born charges with their ground state (22 atoms, 80 k-points, further k-points of its own for the field's response): 1.7 min on 16 vCPUs (AMD EPYC).", "phonopy, phonon spectrum and thermal properties from given force constants (22 atoms): 15 s on 4 vCPUs (Intel Xeon).", "phonopy, phonon density of states from given force constants (22 atoms): 6 s on 4 vCPUs (Intel Xeon).", "phonopy, phonon dispersion from given force constants (22 atoms): 2 s on 4 vCPUs (Intel Xeon).", "Together these used 89 vCPU-hours."]}}